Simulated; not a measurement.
{"formula": "Ti2CTe2", "space_group": "P-3m1", "property": "one free layer's structure and bands, and the energy to peel it off the crystal", "method": {"name": "r²SCAN+rVV10", "program": "dft", "known_error": "In our tests its exfoliation energies lay within the wide scatter of measurements for three crystals and 35% under the one measurement for a fourth, and of gapless layers only graphene has been compared, whose work function it put 0.3 eV too low."}, "notes": ["The layer's values leave out spin–orbit coupling.", "The shortest contact between the crystal's layers is Te–Te.", "The layer was relaxed with about 14 Å of vacuum between its images, keeping its symmetry, and wasn't tested for distortions or unstable vibrations. Its cell is converged to about 0.3% by its stress, with any steps made between relaxations in fixed cells.", "The space group and the ground state are the bulk crystal's, as are the sizes of the errors in the later notes, though their warnings about the method hold for the layer too."], "structure": {"free_layer": {"layer_group_in_its_standard_setting": "p-3m1", "cell": {"a": 3.31, "b": 3.31, "gamma": 120.0}, "columns": ["element", "x", "y", "height_Å"], "atoms": [["Ti", 0.3333, 0.6667, -1.094], ["Ti", 0.6667, 0.3333, 1.094], ["C", 0.0, 0.0, 0.0], ["Te", 0.6667, 0.3333, -3.152], ["Te", 0.3333, 0.6667, 3.152]], "relaxed_in": "r²SCAN+rVV10"}, "bulk_crystal": {"cell": {"a": 3.31, "c": 9.965}, "sites": [["Ti", "2d", "1/3", "2/3", 0.1098], ["C", "1a", 0, 0, 0], ["Te", "2d", "1/3", "2/3", 0.6834]], "relaxed_in": "r²SCAN+rVV10", "starting_structure": "a calculated one from the Alexandria database"}}, "values": {"exfoliation_energy_meV_per_Å2": 25.5, "exfoliation_energy_meV_per_atom": 48, "layer_band_gap_eV": 0.0, "layer_states_at_fermi_level_per_eV_per_atom": 0.94, "layer_work_function_eV": 4.61, "layer_magnetic_order": "none", "layer_thickness_between_outermost_nuclei_Å": 6.3, "layer_strain_when_freed_percent": 0.0, "layer_spacing_in_the_crystal_Å": 9.97, "shortest_contact_between_layers_Å": 4.12}, "ground_state": {"method": "r²SCAN+rVV10", "program": "dft", "energy_above_hull_meV_per_atom": 133, "magnetic_order": "none"}, "run_times": {"this_property": ["r²SCAN+rVV10 single point, 8 runs (5 atoms): from 11 s (289 k-points, cell with vacuum) to 64 s (2,023 k-points) on 4 vCPUs (Intel Xeon), summing to 3.6 min.", "r²SCAN+rVV10 single point (5 atoms, 2,023 k-points): 34 s on 16 vCPUs (Intel Xeon).", "r²SCAN+rVV10 relaxation in a fixed cell, 2 runs (5 atoms, 289 k-points, cell with vacuum): 9 s (4 steps) and 14 s (5 steps) on 16 vCPUs (Intel Xeon).", "r²SCAN+rVV10 single point with band energies (5 atoms, 289 k-points, bands at 172 k-points, cell with vacuum): 15 s on 16 vCPUs (Intel Xeon).", "Together these used 34 vCPU-minutes."]}}